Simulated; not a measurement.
{"formula": "MgIn2S4", "space_group": "Imma", "property": "relaxed structure and ground state", "method": {"name": "MS2", "program": "VASP 6.6.1", "in_general": "The crystal is relaxed with density functional theory in VASP, a plane-wave PAW code, using MS2, a meta-GGA functional, with spin. DFT starts from a learned potential's guess (PET-MAD or PET-OMat) where that lies near the starting structure, and from the starting structure too where the guess goes far. A few collinear magnetic orders are tried wherever a moment survives, and the relaxation keeps the starting symmetry unless such an order lowers it. All this is at 0 K, for perfectly ordered crystals, without zero-point energy, spin–orbit coupling, a Hubbard U or long-range dispersion forces. VASP gives the energies, forces and stresses, and our own optimiser moves the atoms and the cell, with the stress corrected for the finite cutoff. In our tests, runs on one structure settled in states up to 0.17 eV per atom apart, and volumes were up to 8% too small.", "caveats": ["The real crystal is a cubic spinel that is mostly inverse, with Mg and In mixed on the octahedral sites. This is an ordered model of the wholly inverse one, in Imma, whose a and b axes lie at 45° to the cube's."]}, "values": {"volume_Å3_per_atom": 22.13, "density_g_per_cm3": 4.1, "formation_energy_eV_per_atom": -0.939, "band_gap_eV": 1.49, "least_direct_gap_eV": 1.49, "magnetic_order": "none"}, "structure": {"cell": {"a": 7.645, "b": 7.571, "c": 10.704}, "sites": [["Mg", "4a", 0, 0, 0], ["In", "4c", 0.25, 0.25, 0.25], ["In", "4e", 0, 0.25, 0.6153], ["S", "8h", 0, 0.0124, 0.2414], ["S", "8i", 0.2274, 0.25, 0.0084]], "relaxed_in": "MS2", "starting_structure": "a guess, made by putting its elements into the structure of NiFe2O4 from the Materials Project", "before_relaxation": {"space_group": "Imma", "cell": {"a": 7.584, "b": 7.587, "c": 10.657}, "sites": [["Mg", "4a", 0, 0, 0], ["In", "4c", 0.25, 0.25, 0.25], ["In", "4e", 0, 0.25, 0.6225], ["S", "8h", 0, 0.0135, 0.2477], ["S", "8i", 0.2404, 0.25, 0.0084]]}}, "notes_on_the_results": {"notes": ["Relaxed MgIn₂S₄: space group Imma, 14 atoms in the primitive cell, 22.13 Å³ per atom, 4.10 g/cm³", "Neighbours: Mg has 6 S (4 at 2.57 and 2 at 2.59 Å) [MgS₆ octahedron, angles 85 to 95°]. In1 has 6 S (2 at 2.59 and 4 at 2.63 Å) [InS₆ octahedron, angles 85 to 95°]. In2 has 4 S (2 at 2.47 and 2 at 2.51 Å) [InS₄ tetrahedron, angles 105 to 115°]. S1 has 3 In (1 at 2.51 and 2 at 2.63 Å) and 1 Mg at 2.59 Å. S2 has 2 In at 2.47 and 2.59 Å and 2 Mg at 2.57 Å. The shortest Mg–Mg distance is 3.79 Å, Mg–In 3.79 Å and In–In 3.82 Å.", "Formation energy: −0.939 eV per atom, from hcp Mg (space group P6_3/mmc), tetragonal In (space group I4/mmm) and orthorhombic S₈ (space group Fddd).", "Magnetism: no moments survive from a start with parallel spins.", "Band gap (MS2): 1.49 eV, direct, at Γ."]}, "run_times": {"this_calculation": ["The learned potential PET-MAD, first guess at the structure, which DFT may not use (14 atoms): 12 s on 4 vCPUs (Intel Xeon).", "VASP, MS2 single point, 2 runs (14 atoms): 4.3 min (72 k-points) and 9.1 min (16 k-points, spin-polarised, light settings) on 4 vCPUs (AMD EPYC).", "The learned potential PET-OMat, finite-difference Hessian to precondition DFT's relaxation (14 atoms): 7 s on 4 vCPUs (AMD EPYC).", "VASP, MS2 relaxation (14 atoms, 16 k-points, 3 steps): 3.6 min on 16 vCPUs (AMD EPYC).", "VASP, MS2 single point with band energies (14 atoms, 3×3×3 k-mesh, bands at 87 k-points): 8.3 min on 16 vCPUs (AMD EPYC).", "Together these used 4.1 vCPU-hours."]}}